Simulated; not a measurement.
{"formula": "Ca2PdCu3Sn4", "space_group": "P-4m2", "property": "electric field gradients and quadrupole couplings", "method": {"name": "r²SCAN", "program": "our DFT code", "known_error": "In our tests on 74 crystals, 83 quadrupole couplings of various elements lay typically 10% from the measured ones, and within 25% four times in five, though small ones can be far off."}, "notes": ["The gradients are for atoms at rest. Vzz is the tensor's principal value of largest size. A coupling is the size of eQVzz/h, for the isotope's tabulated quadrupole moment Q (Stone, IAEA, INDC(NDS)-0833, 2021). A site's number counts its element's sites in the structure's order.", "Spin–orbit coupling is left out, which can move the gradients at and beside Sn. In our tests it moved some heavy elements' by next to nothing, and Bi's in Bi₂Se₃ by over half.", "The gradient at Pd is what is left of large parts that cancel. In our repeats of gradients over 0.3 × 10²¹ V/m² that passed our other checks, our DFT code's and VASP's sizes differed by over a quarter at 3 of 36 sites of Pd and 12 of 55 of Pt."], "caution": "Some of these results are doubtful; see the notes after them.", "values": {"sites": {"Ca": {"Vzz_1e21_V_per_m2": 0.55, "asymmetry": 0.56, "isotope": "43Ca", "quadrupole_coupling_size_MHz": 0.547, "highest_NQR_line_MHz": 0.113}, "Pd": {"Vzz_1e21_V_per_m2": 1.45, "asymmetry": 0.0, "isotope": "105Pd", "quadrupole_coupling_size_MHz": 23.2, "highest_NQR_line_MHz": 6.95}, "Cu1": {"Vzz_1e21_V_per_m2": 0.48, "asymmetry": 0.0, "Vzz_axis": "along c", "isotope": "63Cu", "quadrupole_coupling_size_MHz": 2.57, "highest_NQR_line_MHz": 1.29}, "Cu2": {"Vzz_1e21_V_per_m2": -0.65, "asymmetry": 0.2, "Vzz_axis": "along c (towards a neighbouring Sn)", "isotope": "63Cu", "quadrupole_coupling_size_MHz": 3.43, "highest_NQR_line_MHz": 1.73}, "Sn1": {"Vzz_1e21_V_per_m2": -13.4, "asymmetry": 0.0}, "Sn2": {"Vzz_1e21_V_per_m2": -13.1, "asymmetry": 0.0}, "Sn3": {"Vzz_1e21_V_per_m2": -1.07, "asymmetry": 0.35}}}, "structure": {"cell": {"a": 4.481, "c": 10.666}, "sites": [["Ca", "2g", 0, 0.5, 0.2396], ["Pd", "1a", 0, 0, 0], ["Cu", "1b", 0.5, 0.5, 0], ["Cu", "2g", 0, 0.5, 0.6343], ["Sn", "1c", 0.5, 0.5, 0.5], ["Sn", "1d", 0, 0, 0.5], ["Sn", "2g", 0, 0.5, 0.8715]], "relaxed_in": "r²SCAN", "starting_structure": "a calculated one from the Alexandria database"}, "ground_state": {"method": "r²SCAN", "program": "our DFT code", "energy_above_hull_meV_per_atom": 47, "magnetic_order": "none"}, "notes_on_the_results": {"notes": ["At Cu1, a coarser mesh of k-points changes the gradient by 12%.", "At Cu2, a coarser mesh of k-points changes the gradient by 10%.", "By Löwdin's projections, Cu1's d orbitals hold 9.74 electrons, and dxy + dx²−y² − (dxz + dyz)/2 − dz² is 0.00, with z along the axis of Vzz; Cu2's d orbitals hold 9.74 electrons, and dxy + dx²−y² − (dxz + dyz)/2 − dz² is 0.00, with z along the axis of Vzz. These counts move charge from anions to cations, so they compare only between sites with like neighbours, and to about 0.03 electron. A positive imbalance makes Vzz more positive, but uneven p orbitals, which aren't counted, often outweigh it.", "At Ca, Pd, Sn1, Sn2 and Sn3, a coarser mesh of k-points may change the gradient by up to a quarter, or by 0.04 × 10²¹ V/m² where it is small."]}, "run_times": {"this_property": ["Our DFT code, r²SCAN single point with electric field gradients (10 atoms, 1,960 k-points): 30 s on 16 vCPUs (AMD EPYC).", "Our DFT code, r²SCAN single point with electric field gradients (10 atoms, 864 k-points): 53 s on 4 vCPUs (AMD EPYC).", "Our DFT code, r²SCAN single point (10 atoms, 384 k-points): 45 s on 4 vCPUs (AMD EPYC).", "Together these used 15 vCPU-minutes."]}}